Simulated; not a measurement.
{"material": "amorphous SiO₂/largely crystalline HfO₂ with an oxide layer of 75% Mo and 25% P", "family": "dipole layers between amorphous silica and largely crystalline hafnia", "design": {"dopant": "Mo", "codopant": "P", "share": 25}, "added_cations_1e14_per_cm2": {"Mo": 5.44, "P": 1.81}, "method": "Learned potentials made this structure. NEP89 quenched the two films, and PET-MAD relaxed them, and then, with every mass set to 25 u, melted the middle of the stack at 5000 K, held it at 3200 K for 4.5 ps, cooled it to 1400 K in 9 ps and then to 100 K, and relaxed it. r²SCAN at 500 eV (PAW, Γ point, dipole correction) then relaxed it for up to 12 steps, towards 0.12 eV/Å. Atoms tagged 0 stayed where the potentials put them, and those tagged 2 moved as one body. The undoped stacks' and crystalline oxides' values were calculated beforehand in the DFT code, with the same PAW files. A threshold shift is the vacuum step of a blank, which is the same stack with a layer of HfO₂, less this stack's. In trials with P alone, no chain of bonds joined the silica to the hafnia in 3 of 16 cells. The shift of such a cell is that of two separate faces with the oxide between them, and not of a bonded gate stack.", "check_against_measurements": "This method missed its check: for six elements, differences between mean shifts were 0.32 V off, where 0.25 was allowed and predicting no change gives 0.44. That supports a large change's direction, and not its size. The other quantities are unchecked. No measured shift was compared for Mo. No measured shift was compared for P.", "limits": "There is no silicon channel, gate metal or fixed charge, and the layer was put at the interface by hand. The potentials have no explicit long-range electrostatics. PET-MAD's energies favour large dipoles more than r²SCAN's do, so it probably exaggerates differences between layers. The slab's free faces can set its gap. The melt's height is fixed by an assumed volume for each oxide, which the added thickness mostly repeats.", "note": "This is one small glass. Its step scatters from glass to glass by 0.6 to 1.2 V, depending on the layer, so only the mean of many is a prediction. A state's shares are as the DFT code divides it among the atoms, and another division would give other shares.", "zero_of_the_shifts": "The blank only adds HfO₂ to HfO₂, which should shift nothing, yet its vacuum step lies 0.26 ± 0.05 V from that of the stack with no layer, for an unknown cause. So the zero of these shifts is unsure by about that much, and those from the blank were mostly more negative than the measured ones. This layer's mean shift is negative from the blank and positive from the stack with no layer, so the calculation doesn't show which way it moves a threshold.", "r2SCAN": {"vacuum_step_hafnia_less_silica_eV": -1.585, "slab_gap_eV": 2.041, "highest_filled_state_shares": {"O": 0.93, "Si": 0.07, "Hf": 0.0, "P": 0.0, "Mo": 0.0}, "lowest_empty_state_shares": {"O": 0.35, "Si": 0.03, "Hf": 0.0, "P": 0.0, "Mo": 0.62}, "threshold_shift_V": 0.319, "largest_force_left_eV_per_angstrom": 0.118, "dopants": {"Mo": {"effective_coordination_number": 3.91, "oxygen_bond_angstrom": 1.787, "share_of_its_oxygens_on_Si": 0.23, "share_of_its_oxygens_on_Hf": 0.5}, "P": {"effective_coordination_number": 3.94, "oxygen_bond_angstrom": 1.535, "share_of_its_oxygens_on_Si": 0.25, "share_of_its_oxygens_on_Hf": 0.5}}, "Si_O_Si_bridges": 41, "oxygens_on_one_Si": 14, "O_O_bonds": 0}, "structure_from_the_learned_potentials": {"cell_angstrom": [10.5, 10.5, 31.0], "elements": "O O Si O O O O O O Si Si O Si Si Si O O O Si O O O Si O O O Si Si O O Si O O O Si O Si O O Si O O O O O Si O Si O Si Si O O Si Si Si O O O O O Si O O O O Si Si O O O O Hf O O Hf Hf O O Hf O O O Hf O O O O O O O O O Hf O O O Hf Hf O O Hf O Hf O O Hf O Hf O Hf O O O Hf O Hf Hf O O O O O Hf Hf O Hf Hf Hf Hf O O O O O O Hf O O O O Hf O O P O Mo O O O Mo P O O Mo Mo Mo O O O O O O O Mo O O O O O O O O O O", "tags": "0111101110000010111110111110000101101110001000100110001101101110110101012112212111112221121122221122211112222121211112222211211211111122112222221111111111111111111111111111111", "positions_angstrom": [[4.499, 5.243, 8.279], [1.931, 2.25, 9.847], [4.978, 4.947, 13.912], [0.404, 4.789, 20.104], [3.698, 8.862, 14.249], [5.368, 9.921, 8.108], [3.156, 6.837, 17.531], [8.775, 0.811, 10.65], [7.864, 8.069, 7.232], [0.792, 3.009, 8.929], [7.914, 2.068, 6.655], [8.447, 5.785, 8.788], [2.76, 0.124, 5.914], [0.438, 2.083, 6.144], [7.95, 8.3, 8.721], [2.792, 8.955, 5.501], [2.904, 7.031, 12.51], [0.74, 10.471, 10.045], [4.174, 7.76, 13.231], [9.736, 7.034, 13.305], [5.044, 8.359, 11.966], [0.823, 3.657, 5.76], [6.14, 7.526, 11.135], [6.182, 0.776, 10.106], [9.226, 8.953, 9.446], [7.657, 4.115, 10.733], [10.117, 5.644, 12.603], [3.788, 9.513, 8.302], [1.086, 4.467, 8.21], [6.609, 2.054, 5.65], [2.963, 7.455, 6.332], [5.482, 6.177, 10.567], [4.731, 3.863, 6.024], [6.154, 4.393, 12.942], [4.527, 5.042, 9.907], [4.02, 1.155, 5.496], [2.682, 5.474, 12.176], [2.489, 0.816, 11.9], [6.778, 8.242, 9.825], [8.201, 5.135, 7.331], [9.337, 1.757, 5.902], [6.716, 5.608, 6.762], [9.633, 5.743, 11.068], [8.079, 3.522, 7.359], [2.84, 0.066, 7.534], [6.01, 0.874, 8.524], [5.168, 3.651, 10.505], [5.057, 2.26, 6.182], [9.622, 5.495, 6.561], [8.943, 4.735, 10.033], [6.407, 3.56, 11.584], [3.342, 8.028, 7.809], [1.396, 0.926, 5.454], [5.08, 5.308, 6.75], [2.17, 0.668, 10.294], [2.596, 9.028, 20.463], [7.493, 1.018, 7.845], [1.056, 2.356, 13.238], [3.572, 4.549, 13.179], [1.676, 6.366, 6.349], [3.054, 5.179, 10.604], [7.273, 0.75, 11.313], [9.925, 3.454, 9.72], [4.261, 6.503, 5.951], [3.324, 10.113, 9.802], [7.364, 7.242, 12.194], [0.707, 5.04, 6.698], [9.78, 10.044, 10.507], [0.707, 1.94, 7.726], [1.144, 5.169, 12.524], [5.08, 1.998, 7.795], [6.814, 2.079, 12.099], [9.104, 4.792, 24.007], [5.659, 7.6, 21.867], [9.209, 10.476, 21.936], [3.852, 2.206, 25.112], [7.352, 2.206, 25.114], [6.344, 2.295, 16.164], [5.601, 6.155, 25.487], [10.337, 1.467, 17.785], [1.997, 10.069, 21.729], [7.647, 8.166, 20.626], [9.189, 8.685, 18.403], [2.567, 9.928, 15.469], [0.348, 8.929, 23.731], [9.105, 3.35, 25.536], [3.852, 8.928, 23.728], [1.3, 2.231, 19.105], [5.902, 5.989, 19.832], [3.856, 6.206, 23.528], [8.424, 5.718, 19.393], [10.227, 0.286, 19.583], [7.346, 8.927, 23.729], [9.097, 10.041, 24.014], [7.35, 6.208, 23.528], [9.098, 0.906, 25.486], [2.101, 5.063, 21.942], [0.494, 6.336, 21.497], [5.6, 10.044, 24.017], [7.357, 3.678, 23.72], [2.101, 3.348, 25.53], [0.402, 1.092, 21.383], [3.805, 2.585, 19.746], [5.411, 4.003, 19.838], [2.109, 2.269, 21.728], [0.353, 6.209, 23.527], [5.605, 4.794, 24.005], [5.601, 0.91, 25.493], [0.349, 7.451, 25.117], [5.448, 10.305, 21.838], [3.851, 7.452, 25.117], [3.715, 10.095, 17.022], [9.096, 8.596, 25.541], [5.546, 4.942, 21.944], [7.572, 1.567, 21.455], [2.159, 7.558, 21.365], [7.144, 6.289, 21.353], [0.351, 2.205, 25.111], [2.1, 6.152, 25.483], [3.855, 3.676, 23.718], [2.1, 0.906, 25.484], [0.348, 0.958, 23.527], [6.264, 10.208, 15.775], [5.86, 9.072, 20.28], [7.347, 7.452, 25.118], [4.019, 8.189, 20.123], [2.152, 3.698, 20.291], [2.1, 10.04, 24.012], [3.265, 1.19, 18.066], [4.031, 6.458, 21.347], [5.636, 4.028, 17.847], [9.069, 5.335, 21.826], [7.44, 3.462, 20.3], [3.448, 0.008, 19.88], [3.858, 0.958, 23.53], [2.1, 8.595, 25.54], [3.972, 1.254, 21.42], [10.12, 8.074, 20.888], [7.348, 0.958, 23.53], [0.353, 3.678, 23.716], [5.598, 8.599, 25.546], [2.104, 4.792, 24.005], [9.101, 6.154, 25.485], [5.603, 3.352, 25.532], [1.967, 1.042, 13.338], [10.237, 2.692, 15.884], [9.096, 4.197, 19.799], [3.848, 2.675, 16.784], [8.865, 1.577, 13.841], [8.386, 8.941, 14.541], [9.982, 2.761, 14.169], [5.267, 3.261, 16.553], [5.101, 4.35, 15.411], [3.582, 5.055, 19.908], [1.657, 7.599, 17.676], [6.646, 0.25, 17.311], [9.1, 9.246, 19.971], [1.315, 8.476, 16.121], [9.414, 3.303, 18.335], [3.102, 1.225, 14.308], [5.422, 1.164, 18.327], [1.634, 8.808, 19.149], [9.423, 4.386, 13.462], [8.471, 0.724, 17.398], [8.537, 8.516, 12.948], [7.519, 0.135, 20.094], [9.474, 2.53, 21.197], [1.457, 0.779, 16.908], [7.363, 9.903, 12.225], [5.04, 6.566, 13.959], [5.665, 2.322, 21.387], [1.094, 10.436, 13.888], [6.382, 9.211, 18.288], [0.502, 6.377, 17.962], [9.904, 9.335, 11.975]]}, "structure_after_r2SCAN": {"cell_angstrom": [10.5, 10.5, 31.0], "elements": "O O Si O O O O O O Si Si O Si Si Si O O O Si O O O Si O O O Si Si O O Si O O O Si O Si O O Si O O O O O Si O Si O Si Si O O Si Si Si O O O O O Si O O O O Si Si O O O O Hf O O Hf Hf O O Hf O O O Hf O O O O O O O O O Hf O O O Hf Hf O O Hf O Hf O O Hf O Hf O Hf O O O Hf O Hf Hf O O O O O Hf Hf O Hf Hf Hf Hf O O O O O O Hf O O O O Hf O O P O Mo O O O Mo P O O Mo Mo Mo O O O O O O O Mo O O O O O O O O O O", "tags": "0111101110000010111110111110000101101110001000100110001101101110110101012112212111112221121122221122211112222121211112222211211211111122112222221111111111111111111111111111111", "positions_angstrom": [[4.499, 5.243, 8.279], [2.015, 2.322, 9.788], [5.136, 5.256, 13.844], [0.803, 5.212, 19.973], [3.952, 9.223, 14.057], [5.368, 9.921, 8.108], [3.598, 7.298, 17.432], [8.764, 0.874, 10.634], [8.07, 8.116, 7.161], [0.792, 3.009, 8.929], [7.914, 2.068, 6.655], [8.447, 5.785, 8.788], [2.76, 0.124, 5.914], [0.438, 2.083, 6.144], [8.127, 8.407, 8.64], [2.792, 8.955, 5.501], [2.992, 7.293, 12.479], [0.781, 10.632, 10.139], [4.314, 8.043, 13.074], [9.743, 7.127, 13.266], [5.127, 8.531, 11.73], [0.823, 3.657, 5.76], [6.249, 7.641, 11.002], [6.177, 0.82, 10.11], [9.379, 9.068, 9.401], [7.729, 4.176, 10.755], [10.193, 5.784, 12.532], [3.788, 9.513, 8.302], [1.086, 4.467, 8.21], [6.609, 2.054, 5.65], [2.963, 7.455, 6.332], [5.597, 6.286, 10.447], [4.731, 3.863, 6.024], [6.243, 4.571, 12.888], [4.585, 5.14, 9.906], [4.02, 1.155, 5.496], [2.777, 5.724, 12.193], [2.722, 0.966, 11.821], [6.94, 8.35, 9.719], [8.201, 5.135, 7.331], [9.337, 1.757, 5.902], [6.716, 5.608, 6.762], [9.757, 5.823, 10.98], [8.079, 3.522, 7.359], [2.84, 0.066, 7.534], [6.01, 0.874, 8.524], [5.213, 3.753, 10.515], [5.057, 2.26, 6.182], [9.622, 5.495, 6.561], [8.998, 4.779, 10.024], [6.457, 3.656, 11.582], [3.342, 8.028, 7.809], [1.396, 0.926, 5.454], [5.08, 5.308, 6.75], [2.255, 0.753, 10.268], [2.982, 9.485, 20.326], [7.493, 1.018, 7.845], [1.248, 2.605, 12.992], [3.684, 4.848, 13.223], [1.676, 6.366, 6.349], [3.142, 5.36, 10.637], [7.27, 0.827, 11.318], [9.949, 3.459, 9.744], [4.261, 6.503, 5.951], [3.327, 10.111, 9.789], [7.419, 7.354, 12.102], [0.707, 5.04, 6.698], [9.822, 10.148, 10.528], [0.707, 1.94, 7.726], [1.247, 5.409, 12.556], [5.08, 1.998, 7.795], [6.826, 2.167, 12.098], [9.515, 5.279, 23.853], [6.078, 8.086, 21.692], [9.61, 10.934, 21.781], [4.264, 2.692, 24.959], [7.764, 2.693, 24.961], [6.706, 2.72, 16.041], [6.013, 6.641, 25.334], [10.715, 1.906, 17.619], [2.392, 10.527, 21.594], [8.05, 8.646, 20.425], [9.656, 9.121, 18.246], [2.905, 10.305, 15.352], [0.76, 9.416, 23.577], [9.516, 3.837, 25.383], [4.263, 9.415, 23.574], [1.734, 2.677, 18.906], [6.332, 6.441, 19.674], [4.267, 6.693, 23.375], [8.845, 6.172, 19.249], [10.607, 0.765, 19.437], [7.758, 9.414, 23.576], [9.508, 10.528, 23.86], [7.761, 6.695, 23.375], [9.509, 1.393, 25.333], [2.513, 5.526, 21.787], [0.898, 6.773, 21.341], [6.011, 10.531, 23.863], [7.768, 4.165, 23.567], [2.512, 3.834, 25.376], [0.794, 1.559, 21.249], [4.217, 3.035, 19.603], [5.814, 4.457, 19.721], [2.5, 2.734, 21.56], [0.764, 6.695, 23.374], [6.016, 5.281, 23.852], [6.012, 1.396, 25.34], [0.76, 7.938, 24.963], [5.873, 10.794, 21.676], [4.262, 7.939, 24.963], [4.028, 10.461, 16.913], [9.508, 9.083, 25.388], [5.965, 5.434, 21.79], [7.962, 2.017, 21.295], [2.555, 8.018, 21.214], [7.56, 6.781, 21.185], [0.762, 2.692, 24.957], [2.511, 6.639, 25.33], [4.266, 4.163, 23.565], [2.512, 1.392, 25.33], [0.76, 1.444, 23.374], [6.61, 10.655, 15.635], [6.267, 9.559, 20.095], [7.758, 7.939, 24.964], [4.42, 8.673, 19.994], [2.56, 4.149, 20.121], [2.511, 10.526, 23.858], [3.61, 1.589, 17.946], [4.439, 6.939, 21.198], [6.014, 4.429, 17.739], [9.475, 5.807, 21.68], [7.842, 3.885, 20.116], [3.822, 0.471, 19.759], [4.269, 1.444, 23.376], [2.511, 9.082, 25.386], [4.382, 1.727, 21.277], [10.53, 8.524, 20.746], [7.759, 1.445, 23.377], [0.764, 4.164, 23.563], [6.009, 9.086, 25.392], [2.515, 5.278, 23.852], [9.512, 6.641, 25.332], [6.014, 3.839, 25.378], [2.181, 1.333, 13.217], [10.545, 2.981, 15.689], [9.494, 4.64, 19.652], [4.22, 3.056, 16.68], [9.082, 1.698, 13.755], [8.395, 8.984, 14.556], [10.18, 2.924, 13.993], [5.627, 3.667, 16.457], [5.385, 4.773, 15.361], [3.993, 5.516, 19.78], [2.085, 8.032, 17.564], [7.032, 0.675, 17.164], [9.53, 9.694, 19.807], [1.682, 8.828, 15.98], [9.833, 3.756, 18.182], [3.327, 1.606, 14.154], [5.779, 1.512, 18.214], [2.027, 9.282, 19.006], [9.485, 4.483, 13.3], [8.855, 1.15, 17.225], [8.554, 8.615, 12.948], [7.928, 0.608, 19.922], [9.876, 2.992, 21.06], [1.813, 1.171, 16.761], [7.373, 10.005, 12.257], [5.209, 6.872, 13.804], [6.062, 2.809, 21.268], [1.311, 10.769, 13.844], [6.839, 9.615, 18.112], [0.974, 6.779, 17.898], [9.924, 9.454, 11.997]]}, "run_times": ["melt and quench of 2 cells with the learned potential PET-MAD, 64 runs (175 atoms): 2,249 to 5,786 s each on 4 vCPUs (AMD EPYC, Intel Xeon).", "r²SCAN relaxation, 127 runs (175 atoms): 171 to 1,363 s each on 16 vCPUs (AMD EPYC, Intel Xeon).", "HSE06 single point, 3 runs (175 atoms): 626 to 751 s each on 16 vCPUs (AMD EPYC).", "r²SCAN relaxation (175 atoms): 1,046 s on 16 vCPUs (Intel Xeon)."]}